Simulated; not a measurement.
{"formula": "C9H6CoN6O2", "space_group": "C2/m", "property": "surface energy and band edges", "of": {"face": "(4 0 -1)", "termination": "N (out of C2H4N), with 3 N (out of C2N3) at 1.03 Å, 2 C (out of C2N3) at 1.68 Å, H2N at 1.88 Å, N at 2.09 Å, 2 O at 2.37 Å, C at 2.46 Å, C2H4 (out of C2H4N) at 2.73 Å and 2 C at 2.85 Å beneath it as cut"}, "method": {"name": "r²SCAN+rVV10 on a slab, with HSE06 for the band edges that are marked so", "program": "dft", "known_error": "Magnets with a gap are untested, and on ten faces of other crystals ionisation energies were on average 0.8 eV too low in r²SCAN and 0.4 eV off in HSE06, and up to 1.7 and 1.1 too low."}, "notes": ["The slab was started in the crystal's magnetic order, and no other was tried at the face.", "The band edges are the crystal's own, and leave out the face's states in the gap.", "Layers, chains or molecules can stay where the learned potential left them, with forces under the limit, so the outer atoms' moves are unsure.", "The moments are sizes, for each element's outermost atoms, however deep those lie. Each is within a sphere whose radius is about 0.4 of its atom's shortest bond, so a change in that bond at the face changes the value by that alone.", "The cut isn't flat, but goes round some atoms.", "The cut breaks 2.8 Co–N (2.12 Å) bonds per nm², for the two new faces together.", "The slab's atoms weren't shaken in DFT, so any distortion that orders the orbitals at the face may have been missed. In our tests with a U on six faces whose ions have a choice of orbitals, shaking lowered two surface energies, by 12 and 23%.", "The slab is bare and stoichiometric. A learned potential (PET-OMat) chose its cut and starting positions, from which r²SCAN+rVV10 relaxed it, with its middle held. A reconstruction may have been missed.", "The remaining notes are on the crystal's structure and ground state.", "r²SCAN makes azides too stable beside N₂. So an azide can seem stable though the real one would release energy by giving off N₂.", "Without a U, the gap in r²SCAN+rVV10 of a compound with moments on an open d shell can be several times too narrow.", "r²SCAN+rVV10 can choose the wrong magnetic order, or give one to a crystal that really has none."], "caution": "The crystal's structure or ground state is in some doubt; see the notes after the results.", "structure": {"cell": {"a": 14.228, "b": 7.04, "c": 11.25, "beta": 117.32}, "sites": [["Co", "4e", 0.25, 0.25, 0], ["C", "4i", 0.1247, 0, 0.3659], ["C", "4i", 0.1312, 0, 0.6169], ["C", "4i", 0.1443, 0, 0.7567], ["C", "8j", 0.1238, 0.1719, 0.4267], ["C", "8j", 0.1272, 0.1705, 0.5517], ["C", "8j", 0.1454, 0.1535, 0.1788], ["O", "8j", 0.151, 0.1596, 0.811], ["N", "4i", 0.1324, 0, 0.244], ["N", "4i", 0.3393, 0, 0.0259], ["N", "4i", 0.4301, 0, 0.1082], ["N", "4i", 0.4827, 0, 0.8114], ["N", "8j", 0.1646, 0.0976, 0.0814], ["H", "8j", 0.12, 0.3055, 0.3773], ["H", "8j", 0.1272, 0.3027, 0.6012], ["H", "8j", 0.1389, 0.2993, 0.2028]], "relaxed_in": "r²SCAN+rVV10", "starting_structure": "a measured one from the Crystallography Open Database", "slab": {"atoms": 240, "thickness_A": 17.6, "surface_cell": {"a": 7.04, "b": 20.55, "gamma": 80.1}}}, "values": {"surface_energy_J_per_m2": 0.3, "ionisation_energy_eV": 5.69, "electron_affinity_eV": 4.19, "ionisation_energy_hse06_eV": 6.72, "electron_affinity_hse06_eV": 3.6, "gap_at_face_eV": 1.34, "filled_surface_states_above_valence_top_eV": 0.16, "tensile_surface_stress_averaged_over_directions_N_per_m": 0.0, "outer_atoms_move_out_from_slab_middle_A": {"N": -0.19}, "moment_within_spheres_of_topmost_atoms_μB": {"Co": 2.45}, "their_moment_within_spheres_in_the_crystal_μB": {"Co": 2.51}}, "ground_state": {"method": "r²SCAN+rVV10", "program": "dft", "energy_above_hull_meV_per_atom": 270, "magnetic_order": "ferromagnetic", "kind_of_order_is_decided_in_this_method": false}, "notes_on_the_results": {"notes": ["The remaining notes are on the crystal's structure and ground state.", "The magnetic order is undecided, since the lowest states are too close to rank with confidence."]}, "run_times": {"this_property": ["The learned potential PET-OMat, first guess at the structure, which DFT may not use (48 atoms): 19 s on 4 vCPUs (Intel Xeon).", "The learned potential PET-OMat, screening and relaxations of candidate slabs, 5 runs: from 9 s (at most 96 atoms) to 17 min (at most 200 atoms, 9 faces) on 16 vCPUs, summing to 36 min.", "r²SCAN+rVV10 relaxation in a fixed cell, 5 runs (spin-polarised, cell with vacuum): from 2.1 min (96 atoms, 6 k-points, 16 steps) to 4.6 min (240 atoms, 3 k-points, 10 steps) on 16 vCPUs (AMD EPYC), summing to 15 min.", "r²SCAN+rVV10 single point, 10 runs (spin-polarised): from 12 s (48 atoms, 24 k-points) to 3.8 min (240 atoms, 3 k-points, cell with vacuum) on 16 vCPUs, summing to 12 min.", "r²SCAN+rVV10 single point with band energies, 3 runs (spin-polarised): from 10 s (48 atoms, 15 k-points, bands at 1 k-point) to 4.9 min (240 atoms, 3 k-points, bands at 9 k-points, cell with vacuum) on 16 vCPUs (AMD EPYC), summing to 7.1 min.", "HSE06 single point with band energies (48 atoms, 15 k-points, bands at 2 k-points, spin-polarised): 83 s on 16 vCPUs (AMD EPYC).", "HSE06 single point, 2 runs (spin-polarised, cell with vacuum): 2.6 min (96 atoms, 4 k-points) and 4.8 min (144 atoms, 2 k-points) on 16 vCPUs (AMD EPYC).", "Together these used 21 vCPU-hours.", "These runs were for 3 cuts of its faces together."]}}